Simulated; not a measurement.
{"molecule": "CoI(CO)2", "what": "How dicarbonyliodocobalt ionises, takes up an electron and breaks into ions, in the gas", "formula": "C2CoIO2", "ligands": {"CO": "carbonyl"}, "about": "Each species is calculated as one molecule in vacuum, in its lowest form found. Molecules are chosen to fill series, and some have never been made.", "series": ["The ions of MI(CO)2, in the gas", "The ions of Co(CO)2X, in the gas", "The ions of CoI(CO)ₙ, in the gas", "Ions by the loss of I from MI(CO)2, in the gas", "Ions by the loss of X from Co(CO)2X, in the gas", "Ions by the loss of I from CoI(CO)ₙ, in the gas", "Ions by the loss of CO from MI(CO)2, in the gas", "Ions by the loss of CO from Co(CO)2X, in the gas", "Ions by the loss of CO from CoI(CO)ₙ, in the gas"], "method": {"program": "PySCF 2.15.1, with density fitting. Our own code converges most of its orbitals, by direct minimisation, moves the atoms, and does some of its sums in a faster order.", "structures": "Relaxed in ωB97X-D3(BJ) and def2-TZVP (def2-SVP on C and H past 12 atoms), with core potentials beyond Kr, and with diffuse s and p functions for an anion. Differences of its forces gave the harmonic vibrations. Hirshfeld's charges and spins rest on spherical, spin-restricted Hartree–Fock atoms in their ground configurations, with fractional fillings.", "search": "A neutral's shapes, conformers and spins were searched with the learned potential OrbMol-v2, and then with DFT. Each ion was relaxed in its likely spins, first in def2-SVP, from the neutral's structure, from forms that the potential proposed and, with up to 8 atoms, from stretched and bent ones. It's the lowest form that any start reached, even if its bonds changed. Other isomers weren't searched for, and may lie lower.", "energies": "Differences of single points on those structures, with all electrons and scalar relativity (X2C), in x2c-TZVPPall with diffuse s, p and d functions (on H, x2c-TZVPall with a diffuse s). Each electronic state is the lowest found in ωB97X-D3(BJ), and the other methods start from it. Open shells are unrestricted, and so is a singlet where that was found to lower it. The main method is ωB97M-V, whose VV10 term is added after convergence, and B2GP-PLYP is a double hybrid. Each species has the spin that is lowest in ωB97M-V, unless all three other functionals put another lower. PBE0, and r²SCAN more so, tend to spread a hole or an extra electron too widely, which makes such ions too stable. An anion counts only if it holds its electron, in ωB97M-V and at its own structure, since the energy of one that doesn't depends on the basis.", "CCSD(T)": "On BHandHLYP's determinant of the same state, in x2c-QZVPPall with diffuse s to f functions (on H, x2c-TZVPPall with diffuse s and p). The empty orbitals are cut to the natural ones with fillings over about 10⁻⁴, and MP2 adds the rest. The valence is correlated, with the outer core of groups 1 to 12 and the filled d shell of groups 13 and 14. It isn't extrapolated to a complete basis.", "shared_terms": "Every method's value includes the same spin–orbit shift, from two-component X2C with Boettger's screening, in a split-valence basis, with 30% exact and 70% non-collinear Slater exchange, whose spin part is scaled where a transition metal's spin would otherwise change. In tests that scaling itself lowered a state by up to 0.14 eV (2% of an ionisation energy), and which states had it isn't recorded. The shift can also miss much of a degenerate level's lowering, which matters most in small radicals of heavy metals. Adiabatic values and thresholds are for 0 K, with the same unscaled zero-point energies. Vertical ones have none. An affinity is positive where the anion lies below the neutral.", "neutrals_whose_search_was_refined_in_PBE0-D3(BJ)_in_dft": ["Co(CO)2", "CO"]}, "checks_against_measurements": ["On 24 measured vertical ionisation energies of transition metals' compounds (d⁰ and d¹⁰ halides and oxides, metallocenes and two carbonyls), ωB97M-V is off by a mean of 0.22 eV (2.3%), which passes the limit of 5% that was set beforehand, as do its trends. It had no case like this one, so this counts as unchecked.", "On 23 measured adiabatic ionisation energies of transition metals' compounds (small oxides, carbonyls, Cp compounds and three monofluorides), ωB97M-V is off by a mean of 0.22 eV (2.9%), which passes the limit of 5% that was set beforehand, as do its trends. It had no case like this one, so this counts as unchecked.", "On 36 measured adiabatic electron affinities of transition metals' compounds (mostly oxides and carbonyls, with only two halides), ωB97M-V is off by a mean of 0.20 eV (9.8%), which passes the limit of 12% that was set beforehand, as do its trends. It had no case like this one, so this counts as unchecked.", "On 14 measured vertical detachment energies (two thirds of them of metal halides' closed-shell anions), ωB97M-V is off by a mean of 0.13 eV (2.7%), but that is too few to judge. It gave no value for 1 more. Its mean signed error is -2.0%, and its largest is 0.22 eV. Its differences between related molecules are 17% off, and 5 of the 5 that are clearly not zero have the right sign. The other methods' mean errors are PBE0-D3(BJ) 11.1% on 14, r²SCAN-D4 15.0% on 14, B2GP-PLYP-D3(BJ) 5.4% on 14, CCSD(T) 1.2% on 14.", "On 16 measured thresholds of dissociative ionisation (of halomethanes, three hydrides and three carbonyls), ωB97M-V is off by a mean of 0.25 eV (2.1%), which passes the limit of 3% that was set beforehand, as do its trends. It had no case like this one, so this counts as unchecked.", "Vertical affinities and the other thresholds have no check of their own."], "check_of_the_search": "120 of these molecules, of up to 25 atoms, were drawn at random and calculated again from other starts, with twice the search. Of 63 main-group ones, 59 kept their ionisation energies and adiabatic affinity within 0.05 eV (about 0.5% of an ionisation energy), and in 1 a value changed by over 0.2 eV or only one search found the ion. Of 57 with a transition metal, 54 kept their ionisation energies and adiabatic affinity within 0.05 eV (about 0.5% of an ionisation energy), and in none a value changed by over 0.2 eV or only one search found the ion.", "check_in_a_second_code": "Psi4 1.11 repeated ωB97M-V's single points for 56 small molecules drawn at random, from its own first guess and with no search for the electronic state. Of 99 adiabatic ionisation energies and affinities, 88 agree within 0.02 eV (about 0.2% of an ionisation energy, or 1% of an affinity), and 9 differ by over 0.1 eV. In 8 of those Psi4's total energies are the higher, as they would be if it stopped in a higher state. The median difference is 0.3 meV. ", "doubts": ["ωB97X-D3(BJ)'s bonds from iodine to heavy atoms are often 1 to 2% shorter than PBE0-D3(BJ)'s, and probably too short and stiff. We estimate that this lowers every method's vertical affinity and detachment energy by about 0.05 eV for each iodine, and by up to 0.3 eV (10 to 17%) in SnI4.", "Some of these results are doubtful; see the notes after them."], "ionisation": {"vertical_ionisation_energy": {"eV": {"ωB97M-V": 8.62, "PBE0-D3(BJ)": 8.72, "r²SCAN-D4": 8.74, "B2GP-PLYP-D3(BJ)": 8.71, "CCSD(T)": 8.67}, "agreement": "They agree on its sign, and span 0.12 eV (1% of ωB97M-V's)."}, "adiabatic_ionisation_energy": {"eV": {"ωB97M-V": 8.41, "PBE0-D3(BJ)": 8.45, "r²SCAN-D4": 8.7, "B2GP-PLYP-D3(BJ)": 9.06, "CCSD(T)": 8.49}, "agreement": "They agree on its sign, and span 0.65 eV (8% of ωB97M-V's).", "of_which_eV": {"zero-point": 0.0, "spin–orbit": -0.07}}, "the_ion's_relaxation_from_the_neutral's_structure_in_ωB97M-V_eV": -0.14, "the_orbital_that_is_emptied_in_ωB97M-V": {"percent_on": {"I 5p": 83, "Co 3d": 13}, "rms_radius_Å": 1.7, "without_that_electron_it_is_a": "doublet"}}, "attachment": {"vertical_electron_affinity": {"eV": {"ωB97M-V": 1.3, "PBE0-D3(BJ)": 1.44, "r²SCAN-D4": 1.73, "B2GP-PLYP-D3(BJ)": 1.01, "CCSD(T)": 1.56}, "agreement": "They agree on its sign, and span 0.72 eV (55% of ωB97M-V's).", "of_which_eV": {"spin–orbit": -0.01}}, "adiabatic_electron_affinity": {"eV": {"ωB97M-V": 1.64, "PBE0-D3(BJ)": 1.85, "r²SCAN-D4": 2.29, "B2GP-PLYP-D3(BJ)": 1.5, "CCSD(T)": 2.13}, "agreement": "They agree on its sign, and span 0.79 eV (48% of ωB97M-V's).", "of_which_eV": {"zero-point": 0.0, "spin–orbit": -0.01}}, "anion's_vertical_detachment_energy": {"eV": {"ωB97M-V": 2.0, "PBE0-D3(BJ)": 2.08, "r²SCAN-D4": 2.34, "B2GP-PLYP-D3(BJ)": 1.65, "CCSD(T)": 2.25}, "agreement": "They agree on its sign, and span 0.69 eV (34% of ωB97M-V's).", "of_which_eV": {"spin–orbit": -0.01}}, "the_ion's_relaxation_from_the_neutral's_structure_in_ωB97M-V_eV": -0.33, "the_extra_electron's_orbital_in_the_relaxed_anion_in_ωB97M-V": {"percent_on": {"Co 3d": 89, "Co 4s": 9}, "rms_radius_Å": 0.9, "without_that_electron_it_is_a": "triplet"}}, "breaking": {"a_threshold_is": "The least energy that an electron has to bring, for two parts at rest in their lowest forms. An ion can appear later than that, since no barrier or rate of breaking is calculated, and attachment happens only at the molecule's resonances, which aren't calculated either. A negative threshold means that the step gives out energy. To break a bond into neutrals or an ion pair, an electron usually has to excite the molecule first, which can take several eV more than the energy given. Only the breaks that are listed were calculated, and another, such as one within a ligand or the loss of H2 or HX, may need less.", "breaks": [{"parts": [{"species": "Co(CO)2", "name": "dicarbonylcobalt", "spins": {"Co(CO)2": "doublet", "Co(CO)2⁺": "triplet", "Co(CO)2⁻": "singlet"}, "in_ωB97M-V_eV": {"adiabatic ionisation energy": 6.65, "adiabatic electron affinity": 0.69}}, {"species": "I", "name": "iodine atom", "spins": {"I": "doublet", "I⁺": "triplet", "I⁻": "singlet"}, "in_ωB97M-V_eV": {"adiabatic ionisation energy": 10.32, "adiabatic electron affinity": 2.92}}], "thresholds": [{"bond dissociation energy at 0 K": "CoI(CO)2 → Co(CO)2 + I", "eV": {"ωB97M-V": 2.74, "PBE0-D3(BJ)": 2.82, "r²SCAN-D4": 2.74, "B2GP-PLYP-D3(BJ)": 1.9, "CCSD(T)": 2.5}, "agreement": "They agree on its sign, and span 0.92 eV (34% of ωB97M-V's).", "of_which_eV": {"zero-point": -0.01, "spin–orbit": -0.29}}, {"dissociative ionisation": "e⁻ + CoI(CO)2 → Co(CO)2⁺ + I + 2 e⁻", "eV": {"ωB97M-V": 9.4, "PBE0-D3(BJ)": 9.67, "r²SCAN-D4": 10.08, "B2GP-PLYP-D3(BJ)": 9.64, "CCSD(T)": 9.65}, "agreement": "They agree on its sign, and span 0.68 eV (7% of ωB97M-V's).", "of_which_eV": {"zero-point": 0.0, "spin–orbit": -0.29}, "dissociation_energy_of_CoI(CO)2⁺_into_these_in_ωB97M-V_eV": 0.99}, {"dissociative ionisation": "e⁻ + CoI(CO)2 → Co(CO)2 + I⁺ + 2 e⁻", "eV": {"ωB97M-V": 13.07, "PBE0-D3(BJ)": 13.18, "r²SCAN-D4": 13.12, "B2GP-PLYP-D3(BJ)": 12.16, "CCSD(T)": 12.75}, "agreement": "They agree on its sign, and span 1.02 eV (8% of ωB97M-V's).", "of_which_eV": {"zero-point": -0.01, "spin–orbit": -0.5}, "dissociation_energy_of_CoI(CO)2⁺_into_these_in_ωB97M-V_eV": 4.66}, {"dissociative attachment": "e⁻ + CoI(CO)2 → Co(CO)2⁻ + I", "eV": {"ωB97M-V": 2.06, "PBE0-D3(BJ)": 1.94, "r²SCAN-D4": 1.71, "B2GP-PLYP-D3(BJ)": 2.35, "CCSD(T)": 1.87}, "agreement": "They agree on its sign, and span 0.64 eV (31% of ωB97M-V's).", "of_which_eV": {"zero-point": -0.03, "spin–orbit": -0.3}, "dissociation_energy_of_CoI(CO)2⁻_into_these_in_ωB97M-V_eV": 3.69}, {"dissociative attachment": "e⁻ + CoI(CO)2 → Co(CO)2 + I⁻", "eV": {"ωB97M-V": -0.18, "PBE0-D3(BJ)": -0.15, "r²SCAN-D4": -0.26, "B2GP-PLYP-D3(BJ)": -1.02, "CCSD(T)": -0.44}, "agreement": "They agree on its sign, and span 0.87 eV (483% of ωB97M-V's).", "of_which_eV": {"zero-point": -0.01, "spin–orbit": 0.01}, "dissociation_energy_of_CoI(CO)2⁻_into_these_in_ωB97M-V_eV": 1.46}, {"ion pair": "e⁻ + CoI(CO)2 → Co(CO)2⁺ + I⁻ + e⁻", "eV": {"ωB97M-V": 6.47, "PBE0-D3(BJ)": 6.71, "r²SCAN-D4": 7.08, "B2GP-PLYP-D3(BJ)": 6.73, "CCSD(T)": 6.71}, "agreement": "They agree on its sign, and span 0.61 eV (9% of ωB97M-V's).", "of_which_eV": {"zero-point": 0.0, "spin–orbit": 0.01}}]}, {"parts": [{"species": "CoI(CO)", "name": "carbonyliodocobalt", "spins": {"CoI(CO)": "triplet", "CoI(CO)⁺": "quartet", "CoI(CO)⁻": "doublet"}, "in_ωB97M-V_eV": {"adiabatic ionisation energy": 8.45, "adiabatic electron affinity": 1.72}}, {"species": "CO", "name": "carbon monoxide", "spins": {"CO": "singlet", "CO⁺": "doublet"}, "in_ωB97M-V_eV": {"adiabatic ionisation energy": 14.21}, "notes": ["No form of CO⁻ was found that holds its electron and lies less than 1 eV above CO, in ωB97X-D3(BJ) and without zero-point energy."]}], "thresholds": [{"bond dissociation energy at 0 K": "CoI(CO)2 → CoI(CO) + CO", "eV": {"ωB97M-V": 0.87, "PBE0-D3(BJ)": 1.05, "r²SCAN-D4": 1.32, "B2GP-PLYP-D3(BJ)": 0.99, "CCSD(T)": 1.03}, "agreement": "They agree on its sign, and span 0.45 eV (52% of ωB97M-V's).", "of_which_eV": {"zero-point": -0.06, "spin–orbit": 0.0}}, {"dissociative ionisation": "e⁻ + CoI(CO)2 → CoI(CO)⁺ + CO + 2 e⁻", "eV": {"ωB97M-V": 9.32, "PBE0-D3(BJ)": 9.49, "r²SCAN-D4": 9.94, "B2GP-PLYP-D3(BJ)": 10.02, "CCSD(T)": 9.58}, "agreement": "They agree on its sign, and span 0.70 eV (8% of ωB97M-V's).", "of_which_eV": {"zero-point": -0.07, "spin–orbit": -0.15}, "dissociation_energy_of_CoI(CO)2⁺_into_these_in_ωB97M-V_eV": 0.91}, {"dissociative ionisation": "e⁻ + CoI(CO)2 → CoI(CO) + CO⁺ + 2 e⁻", "eV": {"ωB97M-V": 15.08, "PBE0-D3(BJ)": 15.02, "r²SCAN-D4": 15.16, "B2GP-PLYP-D3(BJ)": 15.02, "CCSD(T)": 15.03}, "agreement": "They agree on its sign, and span 0.14 eV (1% of ωB97M-V's).", "of_which_eV": {"zero-point": -0.06, "spin–orbit": 0.0}, "dissociation_energy_of_CoI(CO)2⁺_into_these_in_ωB97M-V_eV": 6.67}, {"dissociative attachment": "e⁻ + CoI(CO)2 → CoI(CO)⁻ + CO", "eV": {"ωB97M-V": -0.85, "PBE0-D3(BJ)": -0.7, "r²SCAN-D4": -0.75, "B2GP-PLYP-D3(BJ)": -0.42, "CCSD(T)": -1.06}, "agreement": "They agree on its sign, and span 0.64 eV (75% of ωB97M-V's).", "of_which_eV": {"zero-point": -0.05, "spin–orbit": 0.0}, "dissociation_energy_of_CoI(CO)2⁻_into_these_in_ωB97M-V_eV": 0.79}, {"ion pair": "e⁻ + CoI(CO)2 → CoI(CO)⁻ + CO⁺ + e⁻", "eV": {"ωB97M-V": 13.36, "PBE0-D3(BJ)": 13.28, "r²SCAN-D4": 13.09, "B2GP-PLYP-D3(BJ)": 13.6, "CCSD(T)": 12.93}, "agreement": "They agree on its sign, and span 0.67 eV (5% of ωB97M-V's).", "of_which_eV": {"zero-point": -0.05, "spin–orbit": 0.0}}]}], "notes": ["In ωB97M-V the lowest dissociative ionisation here is e⁻ + CoI(CO)2 → CoI(CO)⁺ + CO + 2 e⁻, at 9.32 eV. Another is lower in B2GP-PLYP-D3(BJ).", "In ωB97M-V the lowest dissociative attachment here is e⁻ + CoI(CO)2 → CoI(CO)⁻ + CO, at -0.85 eV. Another is lower in B2GP-PLYP-D3(BJ)."]}, "structures": [{"species": "CoI(CO)2", "spin": "triplet", "⟨S²⟩_in_ωB97M-V": 2.04, "spins_relaxed": ["singlet", "triplet"], "starts_relaxed": {"by the learned potential": 22, "by DFT": 10}, "in_ωB97X-D3(BJ)": {"parts": [{"part": "Co", "count": 1, "Hirshfeld_charge_e": 0.14, "Hirshfeld_spin": 1.94}, {"part": "I", "count": 1, "distances_Å": {"Co–I": 2.449}, "Hirshfeld_charge_e": -0.29, "Hirshfeld_spin": 0.09}, {"part": "CO", "count": 2, "distances_Å": {"Co–C": 1.901}, "Hirshfeld_charge_e": 0.08, "Hirshfeld_spin": -0.01}], "angles_degrees": {"C–Co–C": [103], "C–Co–I": [129]}, "zero_point_energy_eV": 0.429, "harmonic_wavenumbers_cm⁻¹": "34 47 63 221 270 319 321 363 398 462 2184 2231", "atoms_Å": "Co 0.000 0.000 0.000; I -0.712 0.913 -2.159; C -1.004 -0.164 1.606; O -1.630 -0.244 2.541; C 1.698 -0.703 0.486; O 2.719 -1.112 0.738"}}, {"species": "CoI(CO)2⁺", "spin": "quartet", "⟨S²⟩_in_ωB97M-V": 3.78, "spins_relaxed": ["doublet", "quartet"], "electronic_energies_of_other_low_spins_over_this_one_eV": {"doublet": {"ωB97M-V": 0.12, "PBE0-D3(BJ)": 0.19, "r²SCAN-D4": 0.0, "B2GP-PLYP-D3(BJ)": -0.4, "note": "This is a mixture of spins (⟨S²⟩ is 1.50 in ωB97M-V), so the pure doublet's gap may differ much."}}, "starts_relaxed": {"by the learned potential": 36, "by DFT": 15}, "in_ωB97X-D3(BJ)": {"parts": [{"part": "Co", "count": 1, "Hirshfeld_charge_e": 0.35, "Hirshfeld_spin": 2.33}, {"part": "I", "count": 1, "distances_Å": {"Co–I": 2.404}, "Hirshfeld_charge_e": 0.15, "Hirshfeld_spin": 0.59}, {"part": "CO", "count": 2, "distances_Å": {"Co–C": 2.027}, "Hirshfeld_charge_e": 0.25, "Hirshfeld_spin": 0.04}], "angles_degrees": {"C–Co–C": [146], "C–Co–I": [107]}, "zero_point_energy_eV": 0.426, "harmonic_wavenumbers_cm⁻¹": "44 50 52 242 270 271 302 312 339 347 2324 2326", "atoms_Å": "Co 0.000 0.000 0.000; I -0.659 0.917 -2.122; C -1.594 0.164 1.241; O -2.508 0.282 1.869; C 1.914 -0.639 -0.196; O 2.965 -0.968 -0.373"}}, {"species": "CoI(CO)2⁻", "spin": "doublet", "⟨S²⟩_in_ωB97M-V": 0.98, "spins_relaxed": ["doublet", "quartet"], "starts_relaxed": {"by the learned potential": 36, "by DFT": 9}, "in_ωB97X-D3(BJ)": {"parts": [{"part": "Co", "count": 1, "Hirshfeld_charge_e": -0.14, "Hirshfeld_spin": 1.16}, {"part": "I", "count": 1, "distances_Å": {"Co–I": 2.52}, "Hirshfeld_charge_e": -0.45, "Hirshfeld_spin": 0.08}, {"part": "CO", "count": 2, "distances_Å": {"Co–C": 1.763}, "Hirshfeld_charge_e": -0.21, "Hirshfeld_spin": -0.12}], "angles_degrees": {"C–Co–C": [98], "C–Co–I": [131, 132]}, "zero_point_energy_eV": 0.428, "harmonic_wavenumbers_cm⁻¹": "38 63 75 187 257 354 382 492 505 571 1927 2051", "atoms_Å": "Co 0.000 0.000 0.000; I -0.873 0.386 -2.332; C -0.798 0.025 1.572; O -1.247 0.025 2.639; C 1.627 -0.378 0.568; O 2.666 -0.624 1.015"}}], "notes_on_the_results": {"doubts": ["ωB97M-V is 0.49 eV from CCSD(T) for the adiabatic electron affinity (and over 0.35 eV for 1 threshold), so the main value is unsure.", "CCSD(T) is unsure, since its triples move it by 0.64 eV for e⁻ + CoI(CO)2 → CoI(CO)⁺ + CO + 2 e⁻.", "The double hybrid lies 0.91 eV outside the other functionals' range for e⁻ + CoI(CO)2 → Co(CO)2 + I⁺ + 2 e⁻ (and over 0.6 eV for 2 more thresholds). Either side may be wrong, as where one determinant describes a species badly.", "The spin–orbit shift, which is only rough for a transition metal's ions, is 0.50 eV for e⁻ + CoI(CO)2 → Co(CO)2 + I⁺ + 2 e⁻.", "The methods disagree on the spin of CoI(CO)2⁺: the doublet is lower in B2GP-PLYP-D3(BJ), by up to 0.40 eV. The relaxed CoI(CO)2⁺ is taken as the quartet in every method.", "In B2GP-PLYP-D3(BJ), CoI(CO)2⁺ slid away from the electronic state that it started in.", "In ωB97M-V, CoI(CO)2⁻ is a mixture of spins (⟨S²⟩ is 0.98, against 0.75 for a pure doublet), and no energy is corrected for that.", "In the reference determinant of B2GP-PLYP-D3(BJ), Co(CO)2 is a mixture of spins (⟨S²⟩ is 0.92, against 0.75 for a pure doublet), which makes B2GP-PLYP-D3(BJ) less sure.", "The methods disagree on the spin of Co(CO)2⁻: the triplet is lower in B2GP-PLYP-D3(BJ), by up to 0.11 eV. The relaxed Co(CO)2⁻ is taken as the singlet in every method.", "In ωB97M-V, Co(CO)2⁻ is a mixture of spins (⟨S²⟩ is 1.20, against 0.00 for a pure singlet), and no energy is corrected for that.", "The methods disagree on the spin of CoI(CO)⁺: the doublet is lower in B2GP-PLYP-D3(BJ), by up to 0.09 eV. The relaxed CoI(CO)⁺ is taken as the quartet in every method.", "In ωB97M-V, CoI(CO)⁻ is a mixture of spins (⟨S²⟩ is 0.92, against 0.75 for a pure doublet), and no energy is corrected for that.", "In ωB97M-V, CoI(CO)2⁺ at the neutral's structure is a mixture of spins (⟨S²⟩ is 1.49, against 0.75 for a pure doublet), and no energy is corrected for that.", "The run of CoI(CO)2⁺ at the neutral's structure with spin–orbit coupling didn't converge in its own spin, so its values lack that shift.", "In ωB97M-V, CoI(CO)2⁻ at the neutral's structure is a mixture of spins (⟨S²⟩ is 1.22, against 0.75 for a pure doublet), and no energy is corrected for that.", "In B2GP-PLYP-D3(BJ) the adiabatic ionisation energy is above the vertical one, by up to 0.42 eV in electronic energy, which a method's own lowest structures and states couldn't give. These are single points on ωB97X-D3(BJ)'s, so at least one of the two values is poor there."]}, "run_times": ["search over shapes, conformers and spins, with the learned potential OrbMol-v2, 2 runs (4 to 6 atoms): 21 to 22 s each on 4 vCPUs (AMD EPYC).", "ωB97X-D3(BJ) relaxations of a neutral species, with its vibrations, and its single points in four functionals and with spin–orbit coupling, and its ions at that structure, its Hartree–Fock orbitals and its dipole in small fields, in PySCF (6 atoms): 1,725 s on 8 vCPUs (AMD EPYC).", "CCSD(T) in a quadruple-zeta basis, in PySCF, 18 runs (4 to 6 atoms): 280 to 2,990 s each on 16 vCPUs (AMD EPYC).", "search over the ions' shapes, conformers and spins, with the learned potential OrbMol-v2, 3 runs (4 to 6 atoms): 20 to 31 s each on 4 vCPUs (AMD EPYC).", "ωB97X-D3(BJ) relaxations of a cation, with its vibrations, and its single points in four functionals and with spin–orbit coupling, in PySCF (6 atoms): 1,924 s on 8 vCPUs (AMD EPYC).", "ωB97X-D3(BJ) relaxations of an anion, with its vibrations, and its single points in four functionals and with spin–orbit coupling, in PySCF (6 atoms): 1,221 s on 8 vCPUs (AMD EPYC).", "ωB97X-D3(BJ) relaxations of a neutral species, with its vibrations, and its single points in four functionals and with spin–orbit coupling, and its ions at that structure, its Hartree–Fock orbitals and its dipole in small fields, in PySCF, 4 runs (1 to 5 atoms): 21 to 965 s each on 4 vCPUs (AMD EPYC, Intel Xeon).", "ωB97X-D3(BJ) relaxations of a cation, with its vibrations, and its single points in four functionals and with spin–orbit coupling, in PySCF, 4 runs (1 to 5 atoms): 26 to 1,191 s each on 4 vCPUs (AMD EPYC).", "ωB97X-D3(BJ) relaxations of an anion, with its vibrations, and its single points in four functionals and with spin–orbit coupling, in PySCF, 3 runs (1 to 5 atoms): 39 to 952 s each on 4 vCPUs (AMD EPYC).", "CCSD(T) in a quadruple-zeta basis, in PySCF, 5 runs (1 to 2 atoms): 7 to 45 s each on 4 vCPUs (AMD EPYC).", "ωB97X-D3(BJ) relaxations of an anion, in PySCF (2 atoms): 14 s on 4 vCPUs (AMD EPYC)."]}